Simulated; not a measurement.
{"formula": "NaV2O5", "space_group": "Pmmn", "property": "relaxed structure and ground state", "method": {"name": "revPBE+D3", "program": "dft", "in_general": "The crystal is relaxed with density functional theory in a plane-wave PAW code, using revPBE+D3, with spin. That is revPBE, a GGA functional, with the D3(BJ) correction for dispersion forces. DFT starts from a learned potential's guess (PET-MAD or PET-OMat) where that lies near the starting structure, and from the starting structure too where the guess goes far. A few collinear magnetic orders are tried wherever a moment survives, and the relaxation keeps the starting symmetry unless such an order lowers it. All this is at 0 K, for perfectly ordered crystals, without zero-point energy, spin–orbit coupling or a Hubbard U."}, "values": {"volume_Å3_per_atom": 12.04, "density_g_per_cm3": 3.53, "formation_energy_eV_per_atom": -2.225, "band_gap_eV": 0.79, "least_direct_gap_eV": 0.83, "magnetic_order": "antiferromagnetic", "net_spin_moment_μB_per_formula_unit": 0.0, "largest_atomic_spin_moment_μB": 0.31}, "structure": {"origin_choice": 2, "cell": {"a": 3.611, "b": 11.27, "c": 4.735}, "sites": [["Na", "2a", 0.25, 0.25, 0.1389], ["V", "4e", 0.25, 0.5975, 0.3838], ["O", "2b", 0.25, 0.75, 0.5066], ["O", "4e", 0.25, 0.0732, 0.4929], ["O", "4e", 0.25, 0.6123, 0.0434]], "relaxed_in": "revPBE+D3", "starting_structure": "a measured one from the Crystallography Open Database", "before_relaxation": {"space_group": "Pmmn", "origin_choice": 2, "cell": {"a": 3.61, "b": 11.311, "c": 4.8}, "sites": [["Na", "2a", 0.25, 0.25, 0.1408], ["V", "4e", 0.25, 0.5979, 0.3922], ["O", "2b", 0.25, 0.75, 0.5195], ["O", "4e", 0.25, 0.073, 0.4877], ["O", "4e", 0.25, 0.6145, 0.058]]}}, "measured": ["Measured at 295 K: a = 3.610 Å, b = 11.311 Å and c = 4.800 Å (Meetsma et al., Acta Crystallographica C, 1998; COD 2007864). The relaxed volume is 1.7% smaller. In the measured cell, the relaxed fractional coordinates put every atom within 0.08 Å of its measured place."], "notes_on_the_results": {"notes": ["Relaxed NaV₂O₅: space group Pmmn, 16 atoms in the primitive cell, 12.04 Å³ per atom, 3.53 g/cm³", "Neighbours: Na has 8 O (2 at 2.47, 4 at 2.53 and 2 at 2.60 Å). V has 5 O at 1.62 to 1.99 Å [VO₅ square pyramid]. O1 has 2 V at 1.81 Å (143° apart) and 2 Na at 2.47 Å. O2 has 3 V (2 at 1.92 and 1 at 1.99 Å) and 1 Na at 2.60 Å. O3 has 1 V at 1.62 Å and 2 Na at 2.53 Å. The shortest V–V distance is 3.05 Å, Na–V 3.36 Å and Na–Na 3.61 Å.", "Formation energy: −2.225 eV per atom, from bcc Na (space group Im-3m), bcc V (space group Im-3m) and O₂ molecules.", "Magnetism: antiferromagnetic, with no net moment. Spins are opposed in half of the V–V pairs at 3.05 Å and in none at 3.44 Å. The pairs that O bridges at over 140° are V–O–V at 3.44 Å (143°), all parallel; and V–O–V at 3.61 Å (141°), all opposed. The moments within atomic spheres, whose radii are about 0.4 of each atom's shortest bond and so grow with it, are V ±0.31, O1 ±0.05, O3 ±0.03 μB.", "This is the lowest state found from 14 collinear starts. On the structure relaxed from parallel spins, rougher runs with fewer k-points give the states these energies in meV per V, by the share of V–V pairs that are opposed: this order (half at 3.06 Å, all at 3.61 Å, half at 4.63 Å and all at 4.74 Å), −19.2; half at 3.06 Å, all at 3.61 Å, half at 4.63 Å and none at 4.74 Å, −19.2; parallel, 0; none at 3.06 Å, none at 3.61 Å, all at 4.63 Å and all at 4.74 Å, +0.1. With each relaxed and with the full k-points, this state lies 21 meV per V below parallel spins. The list leaves out further states, from +5.4 up.", "Band gap (revPBE+D3): 0.79 eV, indirect. The least direct gap is 0.83 eV. That is in the zone of the magnetic cell, which is twice as large as the crystal's primitive cell and folds its bands."]}, "run_times": {"this_calculation": ["revPBE+D3 single point, 15 runs: from 3 s (16 atoms, 72 k-points, light settings) to 2.2 min (16 atoms, 72 k-points, spin-polarised, light settings) on 4 vCPUs (AMD EPYC), summing to 8.0 min.", "revPBE+D3 single point, 6 runs (spin-polarised): from 5 s (32 atoms, 36 k-points, light settings) to 54 s (32 atoms, 100 k-points) on 16 vCPUs (AMD EPYC), summing to 1.8 min.", "revPBE+D3 relaxation, 2 runs (spin-polarised): 49 s (32 atoms, 48 k-points, 5 steps) and 1.7 min (16 atoms, 100 k-points, 8 steps) on 16 vCPUs.", "revPBE+D3 single point with band energies, 2 runs (32 atoms, 100 k-points, spin-polarised): 77 s (bands at 47 k-points) and 92 s (bands at 126 k-points) on 16 vCPUs (Intel Xeon).", "s-dftd3, D3 dispersion energies at several volumes (16 atoms): 2 s on 4 vCPUs (AMD EPYC).", "Together these used 2.4 vCPU-hours."]}}